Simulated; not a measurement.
{"fragment": "Hacac", "formula": "C5H8O2", "abbreviations": {"Hacac": "acetylacetone (enol), C5H8O2"}, "face": "NiSi(010)", "about": "Part of a network of reactions for the thermal atomic layer deposition of NiSi on itself. The slab was cut from the crystal at rev-vdW-DF2's lattice (a = 5.156, b = 3.364, c = 5.600 Å), and is 6.7 Å thick, with its lowest 40% of atoms held and Ni and Si outermost. In rev-vdW-DF2 its surface energy is 16% above that of the lowest face that was tried, (111), at chemical potentials midway between those of the film's equilibria with its two neighbouring solids. In rev-vdW-DF2's tests of this slab with Cl, CO and an adatom, a finer k-mesh than the energies' moved an energy of adsorption by up to 0.01 eV (0.9%), a wider cell (where the site was the same) by 0.05 eV (3.9%), and more held layers by 0.03 eV (2.3%), where the percentages are of those energies' mean size. Large adsorbates in the wide cell also shift the top atoms sideways, by up to 0.5 Å, which those tests don't cover. ", "method": "Plane-wave PAW DFT. rev-vdW-DF2 made the structures and vibrations, from starts that learned potentials proposed, and r²SCAN+rVV10, optB88-vdW and RPBE are single points on those structures. optB88-vdW is close kin to rev-vdW-DF2, so their agreement shows little, and RPBE has no dispersion, so it binds large fragments too weakly. A star marks what is adsorbed. Each fragment is alone in its cell on a clean face, where a film that grows is crowded and rough. Energies are electronic, with no zero-point energy unless they say so. The slab is Ni40Si40, with its lowest 32 atoms held, in a cell of 1.16 nm² by 25 Å, with a dipole correction. Its k-mesh is 2×2 shifted for structures and 3×3 shifted for energies, which are extrapolated from a Gaussian smearing of 0.2 eV. Each energy had a search for lower electronic states. rev-vdW-DF2's also tested for a magnet, and the other methods have spin only where it found one. Free molecules and solids were relaxed in rev-vdW-DF2 too, in cells and meshes of their own, and each method has one cutoff for them and the slab. Atoms count as bonded within 1.22 times the sum of their covalent radii plus 0.1 Å, and hollows of different stacking aren't told apart. Wavenumbers are with the slab held still, so by the reduced mass the stretch of a bond to one of its atoms is too low, by up to about half where that atom is much the lighter.", "search": "The learned potential PET-MAD relaxed 112 starts, which were made by docking it at random sites. It then tried 96 changes to the lowest. Another learned potential relaxed 144 more starts. DFT relaxed 6 of the proposed structures. Its state came from none of those searches' starts, but from a second search or a saddle's descent.", "known_errors": ["Against 9 binding energies of H, O and small molecules on Ru, Rh and Ir, derived from measurements, the mean absolute error was 0.33 eV (29% of the mean size) in rev-vdW-DF2, 0.49 (43%) in r²SCAN+rVV10, 0.33 (29%) in optB88-vdW and 0.29 (25%) in RPBE. In rev-vdW-DF2, all of them were too strong. RPBE's error is mostly that of NH₃ and two alkanes, which it binds too weakly or not at all. In rev-vdW-DF2, 7 differences between them of over 0.2 eV (0.61 on average) were 25% off, and 100% had the right sign. So rev-vdW-DF2 missed our pass mark (0.2 eV and 25%, with differences under 50% off and 85% right in sign). Trends between faces are barely tested. No measured case had a halogen, a precursor or a large ligand, or was on Mo or a compound.", "A random 75 early fragments were searched again, about three times as hard and from another seed. In rev-vdW-DF2 that found a state over 0.1 eV lower (3% of a mean formation energy) in 6 of them, by at most 0.8 eV. The larger ones among them had had about 50 to 65 starts on PET-MAD, where later ones have 112."], "first_starts_that_became_something_else_on_PET-MAD": {"CH3CCHC(CH3)O* + OH*": 1}, "adsorption_energy_eV": {"reaction": "Hacac(g) → Hacac*", "rev-vdW-DF2": -2.26, "r²SCAN+rVV10": -2.78, "optB88-vdW": -2.26, "RPBE": -0.52, "range": "2.26 eV, 116% of their mean size (0.52 eV without RPBE)", "signs": "agree"}, "formation_energy_eV": {"reaction": "5 CH4(g) + 2 H2O(g) → Hacac* + 8 H2(g)", "rev-vdW-DF2": 3.04, "r²SCAN+rVV10": 3.24, "optB88-vdW": 2.97, "RPBE": 5.6, "range": "2.63 eV, 71% of their mean size (0.27 eV without RPBE)", "signs": "agree"}, "desorption": {"about": "Whole, by detailed balance with an ideal gas, assuming that every collision sticks with no barrier, on 15 sites a nm². It may react sooner. The adsorbate's atoms vibrate harmonically on a rigid slab, with imaginary modes and those under 50 cm⁻¹ raised to that, which understates the entropy of what is loosely bound.", "°C": [200, 300, 400], "rev-vdW-DF2_zero_point_change_on_adsorbing_eV": -0.0, "free_energy_of_adsorption_at_10_Pa_eV": {"rev-vdW-DF2": [-0.73, -0.41, -0.09], "r²SCAN+rVV10": [-1.25, -0.92, -0.61], "optB88-vdW": [-0.72, -0.4, -0.09]}, "log10_rate_constant_per_s": {"rev-vdW-DF2": [-3.8, 0.3, 3.2], "r²SCAN+rVV10": [-9.4, -4.3, -0.7], "optB88-vdW": [-3.8, 0.3, 3.2], "range": [5.6, 4.6, 3.9]}, "unbound_at_this_structure_or_too_weakly_bound_for_a_rate_in": ["RPBE"]}, "in_rev-vdW-DF2": {"bonded": "O to 1 Si (×2); C to 1 Ni; C to 1 Si", "bonds_to_the_slab_Å": {"O6–Si(s)": [1.74], "C7–Ni(s)": [2.23], "C9–Si(s)": [2.0], "O14–Si(s)": [1.9]}, "own_bonds_Å": {"C1–C5": 1.49, "C5–O6": 1.36, "C5–C7": 1.39, "C7–C9": 1.51, "C9–C10": 1.52, "C9–O14": 1.52}, "bader_charge_e": -1.53, "bader_charges_e": {"C1": 0.02, "C5": 0.53, "O6": -1.34, "C7": -0.11, "C9": -0.19, "C10": 0.02, "O14": -1.18}, "work_function_eV": {"clean": 5.01, "with_it": 4.14}, "d_band_centre_of_the_bonded_atoms_when_clean_eV": -1.77, "largest_move_of_a_slab_atom_Å": 0.28, "wavenumbers_cm-1": "99 119 152 161 179 220 248 262 265 296 363 392 454 504 524 568 596 727 764 816 887 912 989 998 1013 1051 1077 1157 1205 1274 1347 1349 1398 1412 1424 1429 1512 2870 2909 2925 2957 2997 3005 3012 3040", "poses_and_their_eV_above_it_on_the_structures_mesh": [["O to 1 Si (×2); C to 1 Ni; C to 1 Si", 0.0], ["C to 1 Ni and 1 Si; O to 1 Si; C to 1 Si (×2); O to 1 Ni", 0.23], ["O to 1 Si (×2); C to 1 Ni; C to 1 Si", 0.31], ["O to 1 Si; C to 1 Si (×2); O to 1 Ni", 0.56], ["C to 1 Ni and 1 Si; O to 1 Si; C to 1 Si (×2)", 0.57], ["C to 1 Ni; O to 1 Si; C to 1 Si (×2); O to 1 Ni", 0.59]], "structure_Å": "C1 0.00 0.00 2.85; H2 -0.54 0.80 2.32; H3 0.42 0.45 3.77; H4 -0.70 -0.80 3.12; C5 1.14 -0.52 2.04; O6 2.01 0.42 1.57; C7 1.48 -1.86 1.95; H8 0.93 -2.53 2.61; C9 2.91 -2.27 1.68; C10 3.79 -2.12 2.91; H11 3.34 -2.62 3.78; H12 4.80 -2.53 2.72; H13 3.90 -1.05 3.13; O14 2.76 -3.75 1.43; H15 3.65 -4.16 1.18; Si(s) 1.61 1.06 0.00; Ni(s) 0.20 -2.19 0.15; Si(s) 3.78 -1.51 0.05; Si(s) 1.63 -3.95 -0.09"}, "run_times": ["a search for a fragment's poses with the learned potential PET-MAD (95 atoms): 859 s on 16 vCPUs (Intel Xeon).", "relaxations with a learned potential, and not DFT (95 atoms): 29 s on one shared H100.", "rev-vdW-DF2 relaxation of a slab, 7 runs (80 to 95 atoms): 40 to 295 s each on 16 vCPUs (AMD EPYC, Intel Xeon).", "rev-vdW-DF2 single point on a slab, with a search for lower electronic states, 3 runs (80 to 95 atoms): 38 to 617 s each on 16 vCPUs (AMD EPYC, Intel Xeon).", "r²SCAN+rVV10 single point on a slab, with a search for lower electronic states, 2 runs (80 to 95 atoms): 308 to 477 s each on 16 vCPUs (Intel Xeon).", "optB88-vdW single point on a slab, with a search for lower electronic states, 2 runs (80 to 95 atoms): 35 to 118 s each on 16 vCPUs (AMD EPYC, Intel Xeon).", "RPBE single point on a slab, with a search for lower electronic states, 2 runs (80 to 95 atoms): 28 to 307 s each on 16 vCPUs (AMD EPYC, Intel Xeon).", "rev-vdW-DF2 force constants of an adsorbate by finite differences in the DFT code, 3 runs (95 atoms): 498 to 842 s each on 16 vCPUs (AMD EPYC, Intel Xeon)."]}